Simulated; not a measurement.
{"series": "The hops that limit the travel of guests between the sites in rutile SnO2, at the charge +1", "what_changes": "the guest", "about": "These values are gathered from the members' own records, and the series may have further members that aren't given here. A pair of members is compared in the methods that have both. The methods disagree on it if two put it in opposite orders, each by more than any stated margin, and it's otherwise too close to tell if one is within that margin. Signs are counted likewise. A percentage is null where the mean size is within the margin. Agreement between methods doesn't show that they're right.", "quantities": [{"quantity": "the migration volume, in Å³", "methods_and_checks": ["Plane-wave PAW DFT, from supercells' stresses, with each method on its own lattice. This kind missed its check against measurements. The main methods missed five measured migration volumes, all small, by 93% of their mean size on average. Only one was in a host with a gap, germanium, where r²SCAN has the right sign but over twice the size. No saddle's anisotropy was checked. A migration volume can depend on the supercell's size, mostly in oxides and Ge. In r²SCAN a larger supercell changed 13 of 77 migration volumes by over 10% and 0.5 Å³, with a median of 19% among those. Ten of them were among the 32 in oxides, and two among the five in Ge."], "members": [{"member": "an interstitial Ag"}, {"member": "an interstitial Au"}, {"member": "an interstitial Br", "note": "In its lowest form the added Br has taken a site of O, and the lattice nearby has made room for the O that it ousted."}, {"member": "an interstitial Cl", "note": "In its lowest form the added Cl has taken a site of O, and the lattice nearby has made room for the O that it ousted.", "HSE06": 0.0}, {"member": "an interstitial Cu"}, {"member": "an interstitial F", "note": "The atom that moves most is O. In its lowest form the added F has taken a site of O, and the lattice nearby has made room for the O that it ousted."}, {"member": "an interstitial H", "PBEsol": -0.4}, {"member": "an interstitial Li"}, {"member": "an interstitial N", "note": "By the search, a change of spin on the way could lower the barrier."}, {"member": "an interstitial Na"}]}]}